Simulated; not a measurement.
{"formula": "Ti2NbPd8", "space_group": "C2/m", "property": "optical response and colour of a metal", "method": {"name": "r²SCAN", "program": "dft", "known_error": "In our tests on 21 metals, its reflectance near 633 nm missed the measured one by 4 percentage points in the median, but by 19 to 28 in copper, TiN and AuAl₂, and in an earlier test by 38 in VN."}, "notes": ["The spectrum is that of independent particles, without local fields or spin–orbit coupling. The free electrons' damping isn't calculated, but taken as 0.1 eV. The transitions between bands are smeared by 0.1 eV, and their lifetimes, which would smooth peaks and dips, are left out.", "A reflectance is a flat surface's at normal incidence, and the colour is that of its mirror reflection in daylight. They and ε are means over polarisations. The film is free-standing and has that mean ε, and the sunlight is AM1.5G. The sphere is far smaller than the wavelength, and a value for a range is a mean over photon energy. The dip is the lowest clear local minimum from 390 to 750 nm, and its place is only rough.", "The lowest plasmon is taken as the first energy at which ε₁ rises through zero with an ε₂ under 2, or under 5 if that zero is sharp. The strongest peak of energy loss can lie far higher. Over 8 eV ε₁ often grazes zero, so the plasmon can be many eV wide, and another zero could have counted. Its energy hasn't been tested against measurement."], "values": {"unscreened_plasma_energy_of_free_electrons_eV": 2.94, "least_unscreened_plasma_energy_over_polarisations_eV": 2.34, "polarisation_of_plasmon_and_onset": "in the direction in which the crystal conducts best", "lowest_plasmon_eV": 9.78, "interband_onset_eV": null, "reflectance_percent": {"450 nm": 56, "550 nm": 56, "633 nm": 57, "650 nm": 56}, "permittivity_at_633_nm": {"ε1": 9.7, "ε2": 30}, "dip_in_reflectance": {"wavelength_nm": 510, "reflectance_percent": 55}, "interband_ε2": {"0.5 eV": 53, "0.75 eV": 50, "1 eV": 35, "1.25 eV": 31, "1.5 eV": 29, "2 eV": 31, "3 eV": 29, "5 eV": 7.5}, "colour_CIELAB": {"L*": 80, "a*": 1, "b*": 0, "C*": 1}, "sunlight_absorbed_by_an_opaque_piece_percent": 42, "daylight_through_a_10_nm_film_percent": 15, "width_of_hyperbolic_range_eV": 0.0, "absorption_of_a_small_sphere_in_water_um2_per_um3": {"400 to 700 nm": 8.5, "700 to 1350 nm": 3.8}, "mean_interband_ε2_from_800_to_2500_nm": 38}, "structure": {"cell": {"a": 13.976, "b": 3.961, "c": 6.392, "beta": 109.42}, "sites": [["Ti", "4i", 0.2828, 0, 0.3405], ["Nb", "2a", 0, 0, 0], ["Pd", "4i", 0.1054, 0, 0.453], ["Pd", "4i", 0.1787, 0, 0.9138], ["Pd", "4i", 0.3548, 0, 0.8033], ["Pd", "4i", 0.4601, 0, 0.2688]], "relaxed_in": "r²SCAN", "starting_structure": "a calculated one from the Alexandria database"}, "ground_state": {"method": "r²SCAN", "program": "dft", "energy_above_hull_meV_per_atom": 60, "magnetic_order": "none"}, "notes_on_the_results": {"notes": ["The free electrons' plasma energy is 2.94 eV (3.4 along b, 3.0 at 5° from a and 2.3 nearly perpendicular to the ab plane). The plasmon is given for light polarised in the direction in which the crystal conducts best. That polarisation's ε₁ first rises through zero at 0.79 eV, but with an ε₂ of 40 that is too damped to count as a plasmon. The lowest zero that is sharp, or has little loss, is the plasmon at 9.78 eV.", "For light polarised in the direction in which the crystal conducts best, the ε₂ of the transitions between bands is already over 1 at 0.3 eV, the lowest energy that is looked at, so no onset is given. A clear window, in which it stays under 1 just above the plasmon, is looked for only where the plasmon lies under 5 eV.", "The absorption of a small sphere of it in water has no strong, clear peak between 0.5 and 5 eV, but rises to 62 μm² per μm³ by 5 eV. The sphere's plasmon needs ε₁ near −3.5 and a small ε₂.", "From 0.3 eV, the lowest energy that is looked at, to 0.78 eV, ε₁ is negative for one polarisation and positive for another, and that is the widest of several such stretches. But to count as hyperbolic it has to be larger in size than ε₂ in both, and no such range is 0.05 eV wide. Within that stretch it comes nearest at 0.46 eV, where ε is −23 + 63i along b and 26 + 74i at 42° from c."]}, "run_times": {"this_property": ["r²SCAN single point with independent-particle optics (11 atoms, 432 k-points, 198 bands, k·p interpolation between the k-points): 2.9 min on 16 vCPUs (Intel Xeon)."]}}